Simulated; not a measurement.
{"formula": "InAl3N4", "space_group": "Cm", "property": "surface energy and band edges", "of": {"face": "(0 1 0)", "termination": "InAl3N4, with InAl3N4 at 1.60 Å beneath it as cut"}, "method": {"name": "r²SCAN on a slab, with HSE06 for the band edges that are marked so", "program": "dft", "known_error": "In our tests on ten faces, ionisation energies were on average 0.4 eV off in HSE06 and 0.8 in r²SCAN, and up to 1.1 and 1.7 too low (MgO), and seven faces' affinities 0.3 and 0.4 eV off on average, and up to 0.9 and 1.2; the surface energy is untested."}, "notes": ["The band edges are the crystal's own, and leave out the face's states in the gap.", "The cut breaks 10.3 Al–N (1.90 to 1.96 Å) and 3.4 In–N (2.08 Å) bonds per nm², for the two new faces together.", "The slab is bare and stoichiometric. A learned potential (PET-OMat) chose its cut and starting positions, from which r²SCAN relaxed it, with its middle held. A reconstruction may have been missed.", "The remaining notes are on the crystal's structure and ground state.", "The gap in r²SCAN is typically 20 to 30% too narrow, by our tests."], "values": {"surface_energy_J_per_m2": 1.95, "ionisation_energy_eV": 5.55, "electron_affinity_eV": 2.8, "ionisation_energy_hse06_eV": 5.99, "electron_affinity_hse06_eV": 2.48, "gap_at_face_eV": 2.21, "empty_surface_states_below_conduction_bottom_eV": 0.54, "tensile_surface_stress_averaged_over_directions_N_per_m": -0.3, "outer_atoms_move_out_from_slab_middle_A": {"In": 0.11, "Al": {"least": -0.35, "greatest": -0.23}, "N": {"least": -0.23, "greatest": 0.2}}}, "structure": {"cell": {"a": 11.774, "b": 3.202, "c": 5.575, "beta": 117.84}, "sites": [["In", "2a", 0, 0, 0], ["Al", "2a", 0.2443, 0, 0.5813], ["Al", "2a", 0.4968, 0, 0.5036], ["Al", "2a", 0.7546, 0, 0.0932], ["N", "2a", 0.2037, 0, 0.2049], ["N", "2a", 0.4232, 0, 0.734], ["N", "2a", 0.6861, 0, 0.6944], ["N", "2a", 0.9375, 0, 0.2983]], "relaxed_in": "r²SCAN", "starting_structure": "an ordered model of a disordered alloy, made by putting other elements into a structure from the Materials Project or the Crystallography Open Database and relaxing it with the learned potential PET-OMat", "slab": {"atoms": 88, "thickness_A": 17.6, "surface_cell": {"a": 5.58, "b": 10.41, "gamma": 89.6}}}, "ground_state": {"method": "r²SCAN", "program": "dft", "energy_above_hull_meV_per_atom": 85, "magnetic_order": "none"}, "run_times": {"this_property": ["The learned potential PET-OMat, first guess at the structure, which DFT may not use (8 atoms): 11 s on 4 vCPUs (AMD EPYC).", "The learned potential PET-OMat, screening and relaxations of candidate slabs, 4 runs (at most 128 atoms): from 52 s (1 face) to 4.5 min (14 faces) on 16 vCPUs, summing to 7.6 min.", "r²SCAN relaxation in a fixed cell, 7 runs (cell with vacuum): from 9 s (24 atoms, 15 k-points, 5 steps) to 72 s (40 atoms, 72 k-points, 5 steps) on 16 vCPUs (AMD EPYC), summing to 3.4 min.", "r²SCAN single point, 17 runs: from 13 s (24 atoms, 28 k-points, cell with vacuum) to 1.7 min (40 atoms, 153 k-points, cell with vacuum) on 16 vCPUs (AMD EPYC), summing to 10 min.", "r²SCAN single point, 6 runs: from 8 s (8 atoms, 126 k-points) to 17 s (32 atoms, 10 k-points, cell with vacuum) on 4 vCPUs (AMD EPYC), summing to 67 s.", "r²SCAN single point with band energies, 2 runs (cell with vacuum): 28 s (48 atoms, 27 k-points, bands at 23 k-points) and 73 s (88 atoms, 8 k-points, bands at 22 k-points) on 16 vCPUs (AMD EPYC).", "r²SCAN single point with band energies, 2 runs (8 atoms, bands at 1 k-point): 6 s (80 k-points) and 7 s (108 k-points) on 4 vCPUs (AMD EPYC).", "HSE06 single point with band energies (8 atoms, 108 k-points, bands at 1 k-point): 12 s on 16 vCPUs (Intel Xeon).", "HSE06 single point, 3 runs (cell with vacuum): from 2.8 min (32 atoms, 10 k-points) to 11 min (56 atoms, 6 k-points) on 16 vCPUs (AMD EPYC), summing to 19 min.", "Together these used 11 vCPU-hours.", "These runs were for 5 cuts of its faces together."]}}